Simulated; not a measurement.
{"formula": "Ru3Ir5", "space_group": "Cmmm", "property": "Mössbauer parameters", "of": {"nucleus": "99Ru"}, "method": {"name": "r²SCAN", "program": "dft", "known_error": "In our tests its isomer shifts missed 11 measured ones by 0.06 mm/s on average, of a range of 1.9."}, "notes": ["The parameters are for atoms at rest. Velocities are for the γ ray of 89.4 keV. The coupling is eQVzz, for the excited level's tabulated quadrupole moment Q of +231 mb (Stone, IAEA, INDC(NDS)-0833, 2021). A site's number counts its element's sites in the structure's order.", "The isomer shift is against Ru metal, from the density at the nucleus by a straight line that is fitted to the measured shifts of 11 sites. Four of those are complex ions, which we calculated in salts of our own choice. We haven't compared this nucleus's calculated couplings with measured ones.", "Spin–orbit coupling is left out, which can move the gradients at and beside Ir. In our tests it moved some heavy elements' by next to nothing, and Bi's in Bi₂Se₃ by over half."], "structure": {"cell": {"a": 7.636, "b": 7.65, "c": 3.816}, "sites": [["Ru", "2a", 0, 0, 0], ["Ru", "4h", 0.2483, 0, 0.5], ["Ir", "2b", 0.5, 0, 0], ["Ir", "4e", 0.25, 0.25, 0], ["Ir", "4j", 0, 0.2486, 0.5]], "relaxed_in": "r²SCAN", "starting_structure": "a calculated one from the Alexandria database"}, "values": {"sites": {"Ru1": {"isomer_shift_mm_per_s": -0.12, "quadrupole_coupling_mm_per_s": 0.03, "Vzz_1e21_V_per_m2": 0.34, "asymmetry": 0.68, "Vzz_axis": "along a"}, "Ru2": {"isomer_shift_mm_per_s": -0.16, "quadrupole_coupling_mm_per_s": 0.0, "Vzz_1e21_V_per_m2": -0.062, "asymmetry": 0.62, "Vzz_axis": "along b"}}, "mean_isomer_shift_mm_per_s": -0.15}, "ground_state": {"method": "r²SCAN", "program": "dft", "energy_above_hull_meV_per_atom": 11, "magnetic_order": "none"}, "notes_on_the_results": {"notes": ["By Löwdin's projections, Ru1's d orbitals hold 7.21 electrons, and dxy + dx²−y² − (dxz + dyz)/2 − dz² is −0.01, with z along the axis of Vzz; Ru2's d orbitals hold 7.22 electrons, and dxy + dx²−y² − (dxz + dyz)/2 − dz² is +0.01, with z along the axis of Vzz. These counts move charge from anions to cations, so they compare only between sites with like neighbours, and to about 0.03 electron. A positive imbalance makes Vzz more positive, but uneven p orbitals, which aren't counted, often outweigh it."]}, "run_times": {"this_property": ["r²SCAN single point with electric field gradients, 2 runs (8 atoms): 14 s (1,584 k-points) and 26 s (3,564 k-points) on 16 vCPUs (Intel Xeon).", "r²SCAN single point (8 atoms, 800 k-points): 59 s on 4 vCPUs (Intel Xeon).", "Together these used 15 vCPU-minutes."]}}